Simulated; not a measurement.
{"formula": "Cs2KPuBr6", "space_group": "Fm-3m", "property": "relaxed structure and formation energy", "method": {"name": "r²SCAN+U (U = 1 eV on Pu)", "program": "dft", "known_error": "On 18 oxides and halides of Np and Pu in our tests, each left out of the fit of its elements' energies, it missed measured formation enthalpies by 0.04 eV per atom on average, but, partly against estimated enthalpies, it put some halides 0.05 to 0.27 too low."}, "notes": ["A learned potential took the relaxation's first steps, and DFT finished it. No distortion of lower symmetry was looked for, except any that an order of spins or orbitals brings, so the crystal may be unstable against one.", "The values with spin–orbit coupling rest on a further run, with no atom moved and the spins started along c. All the others leave it out.", "The hull is built from a list of measured and predicted phases of these elements, in the same method. Most of those were relaxed by a learned potential and then loosely by DFT, which in a few left the potential's cell as it was.", "The energies of the metals with a U, and of O₂, F₂ and Cl₂, each have a shift that is fitted to measured formation enthalpies.", "The density takes Pu's mass number as 244.", "The formation energy is relative to bcc Cs, bcc K, Pu's fitted energy and solid Br₂.", "Our list of phases has no other structure of this formula, so none was compared.", "The moments on plutonium are the spins alone, without the orbital moment, which opposes the spin and is usually as large or larger. The real moments on plutonium, and their order, may be quite different, or they may vanish. With five 5f electrons plutonium's real moment is about 1 μB at most, and with six it is zero, so a larger spin here doesn't mean a larger real moment.", "Plutonium has no stable isotope, so this crystal is radioactive.", "The formation energy isn't corrected for spin–orbit coupling.", "In our tests on NpO₂ and PuO₂, the gap in r²SCAN+U was 0.9 to 1.4 eV too narrow (against the measured gaps in McCleskey et al., J. Appl. Phys. 113, 013515, 2013).", "With spin–orbit coupling a gap in r²SCAN+U is usually too narrow, so it needn't be nearer the real one than the gap without.", "r²SCAN+U can choose the wrong magnetic order, or give one to a crystal that really has none."], "caution": "Some of these results are doubtful; see the notes after them.", "structure": {"cell": {"a": 11.935}, "sites": [["Cs", "8c", 0.25, 0.25, 0.25], ["K", "4a", 0, 0, 0], ["Pu", "4b", 0.5, 0.5, 0.5], ["Br", "24e", 0.2604, 0, 0]], "relaxed_in": "r²SCAN+U (U = 1 eV on Pu)", "before_relaxation": {"source": "a guess, made by putting other elements into another crystal's structure, and relaxing or resizing it with learned potentials", "space_group": "Fm-3m", "cell": {"a": 11.89}, "sites": [["Cs", "8c", 0.25, 0.25, 0.25], ["K", "4a", 0, 0, 0], ["Pu", "4b", 0.5, 0.5, 0.5], ["Br", "24e", 0.2603, 0, 0]]}}, "values": {"formation_energy_eV_per_atom": -2.04, "energy_above_hull_meV_per_atom": 24, "band_gap_eV": 2.04, "gap_is_direct": true, "least_direct_gap_eV": 2.04, "density_g_per_cm3": 4.02, "volume_Å3_per_atom": 42.51, "magnetic_order": "ferromagnetic", "kind_of_order_is_decided_in_this_method": false, "net_moment_μB_per_formula_unit": 5.0, "band_gap_with_spin_orbit_eV": 1.76, "dimensions_of_bonding": 3, "is_polar": false, "nearest_neighbours_Å": {"Pu–Br": 2.86, "K–Br": 3.11, "Cs–Br": 4.22}, "neighbours": {"Cs": "12 Br at 4.22 Å [CsBr₁₂ cuboctahedron]", "K": "6 Br at 3.11 Å [KBr₆ octahedron]", "Pu": "6 Br at 2.86 Å [PuBr₆ octahedron]", "Br": "1 Pu at 2.86 Å, 1 K at 3.11 Å and 4 Cs at 4.22 Å"}, "lowest_mixture_of_other_formulas": [{"formula": "Cs3PuBr6", "space_group": "P2_1/c", "share_of_atoms": 0.667, "formation_energy_eV_per_atom": -2.081, "structure_is_by_analogy": true}, {"formula": "K2PuBr5", "space_group": "Pnma", "share_of_atoms": 0.267, "formation_energy_eV_per_atom": -2.038, "structure_is_by_analogy": true}, {"formula": "KBr", "space_group": "Fm-3m", "share_of_atoms": 0.067, "formation_energy_eV_per_atom": -1.988, "structure_is_from": "the Materials Project"}], "energy_above_that_mixture_meV_per_atom": 24}, "notes_on_the_results": {"notes": ["The relaxed crystal is itself among the listed phases, one built by analogy with a form of Cs₂KCeBr₆.", "The magnetic order is undecided, since the lowest states are too close to rank with confidence. The spins lie 8.4 Å or more apart and hardly couple, so they would be paramagnetic at all but the lowest temperatures.", "An order of the f orbitals strains the crystal by up to 0.2%, which is averaged out in the structure that is given.", "Occupations of the f shells' natural orbitals, out of 1 for each spin, with U = 1 eV on Pu: Pu, majority 1.00 × 4, 0.99, 0.07 × 2 and minority 0.04 × 2, 0.03, 0.02 × 3, 0.00. These 5f orbitals are found without spin–orbit coupling, which would mix them, so the real states are combinations of them.", "The electrons with a U may settle in several states, and this is the lowest that a search found in this cell. The orbitals with a U have less symmetry than the starting structure, and the atoms were free to follow.", "The band gap is direct, at a point near k = (0.53, 0.53, 0.09). Both edges of the gap belong to the majority spin. The valence bands are as high at X, to within 0.01 eV. Here k is in the reciprocal axes of the conventional cell."]}, "run_times": {"relaxation_and_ground_state": ["The learned potential PET-OMat, first guess at the structure, which DFT may not use (10 atoms): 15 s on 4 vCPUs (AMD EPYC).", "r²SCAN+U single point, 15 runs (spin-polarised): from 19 s (10 atoms, 16 k-points, light settings) to 2.9 min (10 atoms, 3×3×3 k-mesh) on 4 vCPUs, summing to 13 min.", "r²SCAN+U single point (20 atoms, 16 k-points, spin-polarised, light settings): 17 s on 16 vCPUs (Intel Xeon).", "r²SCAN+U search for the lowest filling of the orbitals, 3 runs (10 atoms, 2×2×2 k-mesh, spin-polarised, light settings): 18 s to 1.9 min each on 4 vCPUs (Intel Xeon), summing to 2.5 min.", "r²SCAN+U relaxation, 3 runs (10 atoms, 3×3×3 k-mesh, spin-polarised): from 40 s (6 steps) to 3.2 min (7 steps) on 4 vCPUs, summing to 6.1 min.", "r²SCAN+U relaxation, 3 runs (spin-polarised, 2 steps): from 38 s (10 atoms, 5×5×5 k-mesh) to 4.2 min (20 atoms, 64 k-points) on 16 vCPUs (Intel Xeon), summing to 6.3 min.", "r²SCAN+U single point with band energies, 2 runs (10 atoms, 128 k-points, spin-polarised): 12 s (bands at 40 k-points) and 45 s (bands at 44 k-points) on 16 vCPUs.", "r²SCAN+U single point with band energies (10 atoms, 16 k-points, bands at 15 k-points, spin-polarised): 49 s on 4 vCPUs (Intel Xeon).", "r²SCAN+U+SOC single point with band energies, 2 runs (10 atoms, 16 k-points): 2.2 min (bands at 15 k-points) and 5.2 min (with a search for the band edges over many further k-points) on 16 vCPUs (Intel Xeon).", "Together these used 5.5 vCPU-hours."]}}